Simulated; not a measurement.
{"material": "amorphous Sb₄₇Se₅₃", "family": "selector and phase-change alloys", "design": {"base": "Se", "second": "Sb", "second_percent": 47, "third": null, "third_percent": 0, "fourth": null, "fourth_percent": 0}, "nominal_atomic_percent": {"Sb": 47.0, "Se": 53.0}, "method": "A learned potential (a NEP) cooled 6 melts of about 100 atoms (starting temperature 1200 K) at 0.7 K/ps, under 0.3 GPa, and another, PET-MAD, annealed them. r²SCAN+rVV10 then relaxed each glass's atoms and volume at 0 K. The melts were cooled under a load, which was chosen to bring six trial glasses near their measured densities. So fast a quench leaves more disorder than a real glass has, and the composition may really crystallise or unmix. VASP then calculated the cells in r²SCAN+rVV10 at one k-point, without spin. A learned potential proposes how the ions follow a strain or a field, and directions in which it slides are pinned. That can leave one cell's modulus a fifth too high. The moduli are Voigt's averages, an upper bound. Neighbours are counted within 0.4 Å of the sum of their covalent radii but not across four-membered rings, and their means are over the atoms. The mean bond length averages each kind of bond's median. The formation energy is from the elements' crystals and molecules, with no correction. The electrons' responses are plain r²SCAN's. The spectrum is of independent electrons on a finer mesh, with the empty bands raised by HSE06's shift. Tauc's line is fitted where α is 100,000 to 400,000 per cm. The index is at 1550 nm, from that spectrum alone. The index leaves out the defects' absorption, below the Tauc gap or under 0.25 eV in r²SCAN. A nearly gapless cell's index can be a fifth from the others'.", "check_against_measurements": {"summary": "Against measurements on chalcogenide films and glasses, this method's mean error, and its root-mean-square error in a change, were: density 3% low and 4% (32 cases, and 1 with no value); Young's modulus 14% low and 20% (32 cases); index 7% high and 11% (18 cases); dielectric constant κ 4% high and 24% (8 cases, and 2 with no value); Tauc gap 22% low and 29% (27 cases). Over amorphous materials of all sorts, they were 1% high and 2% for 50 bond lengths, and 1% high and 13% for 53 coordination numbers. Between like materials the Tauc gap did no better than predicting no change. There were too few cases to judge dielectric constant κ. No formation energy or thermal conductivity was compared.", "properties": {"density": {"bar": "met", "least_change_taken_as_resolved": "10%"}, "Young's modulus": {"bar": "missed, with an error in a change of 20%, against a bar of 13% and 44% for predicting no change", "least_change_taken_as_resolved": "22%"}, "refractive index": {"bar": "missed, with an error in a change of 11%, against a bar of 3.5% and 22% for predicting no change", "least_change_taken_as_resolved": "13%"}, "mean bond length": {"bar": "missed, with an error in a change of 2.7% among films, against a bar of 2% and 22% for predicting no change", "least_change_taken_as_resolved": "4%"}, "mean coordination number": {"bar": "missed, with an error in a change of 13% (15% among films), against a bar of 10% and 69% for predicting no change", "least_change_taken_as_resolved": "17%"}}, "failed": {"Tauc gap, between like materials": "an error in a change of 29%, against a bar of 9% and 24% for predicting no change"}}, "remarks": ["Tauc's line is fitted to the cells' mean r²SCAN spectrum of independent electrons, raised by that much, where α is 100,000 to 400,000 cm⁻¹."], "caution": "Some of these results are doubtful; see the notes after them.", "density_g_per_cm3": {"mean": 5.342, "standard_error": 0.019, "cells": 5}, "youngs_modulus_gpa": {"mean": 22.165, "standard_error": 0.546, "cells": 5}, "refractive_index": {"mean": 3.583, "standard_error": 0.01, "cells": 3}, "static_dielectric_constant": {"mean": 27.141, "standard_error": 0.516, "cells": 3}, "tauc_gap_ev": {"mean": 1.173, "standard_error": 0.007, "cells": 3}, "mean_coordination": {"mean": 2.586, "standard_error": 0.021, "cells": 5}, "mean_bond_length_angstrom": {"mean": 2.682, "standard_error": 0.003, "cells": 5}, "formation_energy_ev_per_atom": {"mean": -0.148, "standard_error": 0.004, "cells": 5}, "neighbours": {"Sb": {"Sb": {"number": 0.769, "median_distance_angstrom": 2.924}, "Se": {"number": 2.368, "median_distance_angstrom": 2.642}}, "Se": {"Sb": {"number": 2.098, "median_distance_angstrom": 2.642}}}, "spectrum": {"note": "Near and below the gap it includes the defect states that so fast a quench leaves.", "photon_energy_ev": [0.2, 0.7, 1.2, 1.7, 2.2, 2.7, 3.2, 3.7, 4.2], "epsilon_2": [0.0, 0.0, 1.032, 4.418, 9.722, 14.009, 15.697, 15.664, 14.008]}, "notes_on_the_results": {"remarks": ["1 of the 6 melts ended with crystallites or stacked layers, and is left out.", "HSE06's highest filled and lowest empty levels at Γ, which may be a defect's, lie 1.23, 1.11, 1.28 eV apart in the cells. It puts the six levels on each side of the gap 0.35 eV further apart, on average, than r²SCAN does.", "The cells' own indices are 3.601, 3.565, 3.583, and those cells' mean density is 5.351 g/cm³."]}, "run_times": ["melt and quench on a learned NEP in LAMMPS, and an anneal on PET-MAD-S 1.6, 6 runs (98 to 102 atoms): 684 to 1,427 s each on 4 vCPUs (AMD EPYC, Intel Xeon).", "r²SCAN+rVV10 relaxation in VASP, 5 runs (98 to 102 atoms): 495 to 1,162 s each on 16 vCPUs (AMD EPYC, Intel Xeon).", "r²SCAN response to a field in VASP, 3 runs (98 to 102 atoms): 1,680 to 2,745 s each on 16 vCPUs (AMD EPYC).", "r²SCAN+rVV10 force constants in VASP, 3 runs (98 to 102 atoms): 375 to 525 s each on 16 vCPUs (AMD EPYC, Intel Xeon).", "r²SCAN+rVV10 elastic constants in VASP, 5 runs (98 to 102 atoms): 613 to 961 s each on 16 vCPUs (AMD EPYC, Intel Xeon).", "HSE06 levels in VASP, 3 runs (98 to 102 atoms): 153 to 184 s each on 16 vCPUs (AMD EPYC, Intel Xeon).", "r²SCAN optical spectrum in VASP, 3 runs (98 to 102 atoms): 559 to 777 s each on 16 vCPUs (AMD EPYC)."]}